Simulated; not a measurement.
{"formula": "BaSrMgBi2", "space_group": "Cmc2_1", "property": "piezoelectric response", "method": {"name": "r²SCAN+rVV10, from the Berry phases and stresses of strained cells, the Born charges and the vibrations at Γ, at 0 K, with the response to a field in r²SCAN", "program": "dft", "known_error": "In our tests of r²SCAN on three crystals like wurtzite, d₃₃ was 2 to 20% from the measured one, and a soft crystal's coefficients, or those whose electrons' and atoms' parts largely cancel, can be much further off."}, "notes": ["The coefficients are the independent ones of one domain, in Voigt's notation, with x along a and y in the plane of a and b. e is for a held strain, and d for a free crystal. Both change sign in the inverted crystal.", "The remaining notes are on the crystal's structure and ground state.", "The ground state's two gaps alone don't show whether spin–orbit coupling has inverted the bands.", "Without spin–orbit coupling, the gap in r²SCAN+rVV10 of a compound of Pb, Bi or Po can be far wider than the real one, as it is in PbTe and Bi₂Te₃.", "With spin–orbit coupling a gap in r²SCAN+rVV10 is usually too narrow, unless the bands are inverted, so it needn't be nearer the real one than the gap without."], "caution": "Some of these results are doubtful; see the notes after them.", "structure": {"cell": {"a": 4.951, "b": 18.918, "c": 7.881}, "sites": [["Ba", "4a", 0, 0.201, 0], ["Sr", "4a", 0, 0.0228, 0.3029], ["Mg", "4a", 0, 0.4067, 0.1404], ["Bi", "4a", 0, 0.1667, 0.5471], ["Bi", "4a", 0, 0.4382, 0.5183]], "relaxed_in": "r²SCAN+rVV10", "starting_structure": "a guess, made by putting other elements into another crystal's structure, and relaxing or resizing it with learned potentials"}, "values": {"largest_longitudinal_e_C_per_m2": 0.71, "largest_longitudinal_d_pC_per_N": 33.9, "largest_shear_d_pC_per_N": 43.8, "size_of_hydrostatic_d_pC_per_N": 11.6, "largest_longitudinal_g_mV_m_per_N": 178, "largest_thickness_coupling_k2_percent": 8.8, "largest_shear_thickness_coupling_k2_percent": 13.7, "largest_clamped_film_e31f_C_per_m2": 0.92, "largest_harvesting_figure_GPa": 5.0, "e_C_per_m2": {"e15": 0.07, "e24": 0.21, "e31": 0.03, "e32": 0.52, "e33": -0.71}, "d_pC_per_N": {"d15": 2.9, "d24": 14.3, "d31": 3.2, "d32": 19.1, "d33": -33.9}, "elastic_constants_GPa": {"C11": 72.1, "C12": 26.4, "C13": 20.9, "C22": 56.6, "C23": 18.9, "C33": 33.6, "C44": 14.5, "C55": 25.5, "C66": 32.5}}, "ground_state": {"method": "r²SCAN+rVV10", "program": "dft", "energy_above_hull_meV_per_atom": 0, "magnetic_order": "none"}, "notes_on_the_results": {"notes": ["The longitudinal e is largest in size along c, at −0.71 C/m². Of that, −0.13 comes from the electrons with the atoms held, and −0.58 from the atoms' shifts, to which the vibration at 57 cm⁻¹ (64% Bi, 20% Ba and 16% Sr, by kinetic energy) gives −0.47.", "A plate's most nearly longitudinal thickness vibration has a coupling k² of up to 8.8%, with the plate's normal along c. Along it, the static permittivity with the cell held is 17.7, and the stiffness against stretching is 34 GPa. A shear thickness vibration's k² is up to 13.7%, with the normal along (x, y, z) = (0.00, 0.51, 0.86). Its motion is along (x, y, z) = (0.00, 0.76, −0.65), with an e of 0.55 C/m² in size and a stiffness at zero field of 12.3 GPa. The static permittivity along that normal is 17.6.", "In a film that its substrate holds in the plane, the transverse coefficient e₃₁,f, which is the charge on its faces for a stretch in the plane, is up to 0.92 C/m² in size, with the film's normal along c. With that normal, e₃₁,f is +0.92 C/m² for a stretch along (x, y, z) = (0.00, 1.00, 0.00), against +0.47 for one across that. Of the +0.92, +0.10 comes from the electrons with the atoms held, and +0.82 from the atoms' shifts. The harvesting figure e₃₁,f²/ε is up to 5.0 GPa, with the normal along c, where the film's relative permittivity is 19.4.", "In size, the largest longitudinal d is 33.9 pC/N, along c. The largest voltage coefficient g of a plate with electrodes on its faces, which is d over the free crystal's permittivity, both along its normal, is 178 mV m/N, along c. The largest shear coefficient of any cut is 43.8 pC/N in size, with the field along (x, y, z) = (0.00, 0.54, 0.84), and the shear in a plane that contains the field. The hydrostatic coefficient, which is the polarisation that an equal pressure on all sides gives, is 11.6 pC/N in size. For a field along the polar axis, in whichever sense gives the larger result, the least of the three principal strain coefficients is −19.1 pC/N.", "Spin–orbit coupling more than halves the gap in r²SCAN+rVV10, so these values, which leave it out, may be far off."]}, "run_times": {"this_property": ["r²SCAN+rVV10 finite-difference Γ-point phonons with their ground state (10 atoms, 60 k-points): 1.7 min on 16 vCPUs (AMD EPYC).", "r²SCAN DFPT permittivity and Born charges with their ground state (10 atoms, 60 k-points, 360-point k-mesh for the density and further k-points of its own for the field's response): 2.8 min on 16 vCPUs (AMD EPYC).", "r²SCAN+rVV10 single point with Berry-phase polarisation, 7 runs (10 atoms, 486 k-points): 29 to 40 s each on 16 vCPUs (AMD EPYC), summing to 4.0 min.", "Together these used 2.3 vCPU-hours."]}}